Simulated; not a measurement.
{"formula": "Sr2(VO)3(SeO3)5", "space_group": "Pnma", "property": "relaxed structure and ground state", "method": {"name": "PBE+D3", "program": "dft", "in_general": "The crystal is relaxed with density functional theory in a plane-wave PAW code, using PBE+D3, with spin. That is PBE, a GGA functional, with the D3(BJ) correction for dispersion forces. DFT starts from a learned potential's guess (PET-MAD or PET-OMat) where that lies near the starting structure, and from the starting structure too where the guess goes far. A few collinear magnetic orders are tried wherever a moment survives, and the relaxation keeps the starting symmetry unless such an order lowers it. All this is at 0 K, for perfectly ordered crystals, without zero-point energy, spin–orbit coupling or a Hubbard U."}, "values": {"volume_Å3_per_atom": 14.47, "density_g_per_cm3": 4.14, "formation_energy_eV_per_atom": -1.697, "band_gap_eV": 1.19, "least_direct_gap_eV": 1.19, "magnetic_order": "antiferromagnetic", "net_spin_moment_μB_per_formula_unit": 0.0, "largest_atomic_spin_moment_μB": 0.65}, "structure": {"cell": {"a": 16.687, "b": 10.689, "c": 9.085}, "sites": [["Sr", "4c", 0.1909, 0.25, 0.1033], ["Sr", "4c", 0.2789, 0.25, 0.6419], ["V", "4c", 0.4765, 0.25, 0.5188], ["V", "8d", 0.1576, 0.5078, 0.4656], ["Se", "4c", 0.0582, 0.25, 0.5964], ["Se", "8d", 0.0467, 0.0179, 0.1794], ["Se", "8d", 0.1829, 0.5207, 0.8188], ["O", "4c", 0.0391, 0.25, 0.777], ["O", "4c", 0.4336, 0.25, 0.3589], ["O", "8d", 0.0595, 0.1145, 0.025], ["O", "8d", 0.0826, 0.6024, 0.4524], ["O", "8d", 0.0935, 0.6165, 0.1142], ["O", "8d", 0.1224, 0.0873, 0.2791], ["O", "8d", 0.1295, 0.1277, 0.5992], ["O", "8d", 0.2146, 0.5695, 0.6435], ["O", "8d", 0.2398, 0.6207, 0.9185], ["O", "8d", 0.248, 0.1063, 0.858]], "relaxed_in": "PBE+D3", "starting_structure": "a measured one from the Crystallography Open Database", "before_relaxation": {"space_group": "Pnma", "cell": {"a": 16.921, "b": 10.644, "c": 9.059}, "sites": [["Sr", "4c", 0.191, 0.25, 0.1143], ["Sr", "4c", 0.2824, 0.25, 0.6449], ["V", "4c", 0.4794, 0.25, 0.5207], ["V", "8d", 0.1593, 0.5076, 0.4694], ["Se", "4c", 0.0628, 0.25, 0.6036], ["Se", "8d", 0.0471, 0.0187, 0.1825], ["Se", "8d", 0.1854, 0.5195, 0.8214], ["O", "4c", 0.044, 0.25, 0.7813], ["O", "4c", 0.4323, 0.25, 0.368], ["O", "8d", 0.0604, 0.1154, 0.0331], ["O", "8d", 0.0889, 0.6065, 0.4646], ["O", "8d", 0.0898, 0.6157, 0.1191], ["O", "8d", 0.1215, 0.0827, 0.2831], ["O", "8d", 0.1302, 0.1305, 0.6005], ["O", "8d", 0.2172, 0.5653, 0.6505], ["O", "8d", 0.2394, 0.6199, 0.9219], ["O", "8d", 0.2482, 0.1059, 0.8604]]}}, "measured": ["The calculation began from the structure of COD 4317369 (Zhang et al., Inorganic Chemistry, 2010, doi:10.1021/ic1020737)."], "notes_on_the_results": {"notes": ["Relaxed Sr₂(VO)₃(SeO₃)₅: space group Pnma, 112 atoms in the primitive cell, 14.47 Å³ per atom, 4.14 g/cm³", "Neighbours: Sr1 has 8 O at 2.52 to 2.87 Å [distorted SrO₈ cube; 2 more O at 3.38 Å]. Sr2 has 8 O at 2.48 to 2.84 Å [distorted SrO₈ cube]. V1 and V2 have 6 O (1 at 1.61 to 1.62 and 5 at 1.95 to 2.24 Å) [VO₆ octahedron, uneven bonds, angles 69 to 109°]. Se1, Se2 and Se3 have 3 O at 1.67 to 1.77 Å [SeO₃ trigonal pyramid]. O1 has 1 Se at 1.67 Å and 1 V at 2.13 Å (Se–O–V 162°). O2 and O4 have 1 V at 1.61 to 1.62 Å. O3, O5, O6 and O7 have 1 Se at 1.72 to 1.77 Å, 1 V at 1.95 to 2.06 Å (Se–O–V 115 to 135°) and 1 Sr at 2.58 to 2.84 Å. O8 has 1 Se at 1.76 Å, 1 V at 1.99 Å (Se–O–V 120°) and 1 Sr at 2.52 Å. O9 has 1 Se at 1.69 Å, 1 V at 2.24 Å and 1 Sr at 2.48 Å. O10 has 1 Se at 1.77 Å, 1 V at 2.13 Å (Se–O–V 100°) and 2 Sr at 2.55 and 2.87 Å. The shortest Sr–V distance is 3.48 Å.", "Formation energy: −1.697 eV per atom, from fcc Sr (space group Fm-3m), bcc V (space group Im-3m), trigonal Se (space group P3_121) and O₂ molecules.", "Magnetism: antiferromagnetic, with no net moment. Spins are opposed in all of the V2–V2 pairs at 5.18 Å and in all at 5.30 Å. The moments within atomic spheres, whose radii are about 0.4 of each atom's shortest bond and so grow with it, are V1 ±0.65, V2 ±0.65, O2 ±0.08, O4 ±0.07 μB. A doubled cell would be over our limit of 160 atoms, so spins that are one cell apart were parallel in every start.", "This is the lowest state found from 43 collinear starts. On the structure relaxed from parallel spins, rougher runs with fewer k-points give the states these energies in meV per V, by the share of pairs that are opposed: this order (all of V2–V2 at 5.18 Å, all at 5.30 Å and half of V1–V2 at 5.31 Å), −3.5; all of V2–V2 at 5.18 Å, none at 5.30 Å and half of V1–V2 at 5.31 Å, −3.4; half of V2–V2 at 5.18 Å, half at 5.30 Å and 3/4 of V1–V2 at 5.31 Å, −3.3; parallel, 0. With the full k-points, and relaxed only where that promised a gain, this state lies 3.5 meV per V below parallel spins. Relaxing this order promised next to no gain, so its structure is the one to which the parallel start relaxed. The list leaves out further states, from −3.1 up.", "Band gap (PBE+D3): 1.19 eV, direct, at the zone-boundary point k = (0, 0.5, 0). The valence bands are as high at the zone-boundary point k = (0, 0.5, 0.5), to within 0.01 eV. Here k is in the reciprocal axes of the conventional cell."]}, "run_times": {"this_calculation": ["The learned potential PET-OMat, first guess at the structure, which DFT may not use (112 atoms): 34 s on 4 vCPUs (AMD EPYC).", "PBE+D3 single point, 50 runs (112 atoms): from 23 s (8 k-points, light settings) to 3.7 min (24 k-points, spin-polarised) on 16 vCPUs, summing to 53 min.", "PBE+D3 relaxation, 2 runs (112 atoms, spin-polarised): 83 s (18 k-points, 2 steps) and 1.9 min (8 k-points, 8 steps) on 16 vCPUs (AMD EPYC).", "PBE+D3 single point with band energies, 2 runs (112 atoms, 24 k-points, spin-polarised): 5.6 min (bands at 30 k-points) and 8.0 min (bands at 40 k-points) on 16 vCPUs (AMD EPYC).", "s-dftd3, D3 dispersion energies at several volumes (112 atoms): 2 s on 4 vCPUs (AMD EPYC).", "Together these used 19 vCPU-hours."]}}